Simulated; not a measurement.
{"formula": "HgCdO2", "space_group": "R-3m", "property": "refractive index and optical absorption", "method": {"name": "r²SCAN by independent particles, moved to HSE06's gap, without excitons, local fields, phonons or spin–orbit coupling", "program": "dft", "known_error": "In our tests on 54 crystals with direct gaps over 1.2 eV, it missed the refractive index measured below the gap by 3% on average, while Abbe numbers were about a quarter too high, and absorption near the edge was often only half the measured."}, "notes": ["The onsets share the error of HSE06's gap. In our tests on 31 oxides and halides of Zn, Cd, Ga, In, Ge, Sn or Sb, HSE06's gap was nearly always narrower than the measured one, by 0.55 eV on average.", "The remaining notes are on the crystal's structure and ground state.", "The gap of an oxide of Zn, Cd, In or tetravalent Sn in r²SCAN is often half the real one."], "caution": "Some of these results are doubtful; see the notes after them.", "values": {"refractive_index_at_long_wavelengths": 2.19, "electronic_permittivity": 4.8, "refractive_index_at_589_nm": 2.3, "refractive_index_at_589_nm_by_polarisation": {"across c": 2.17, "along c": 2.54}, "birefringence_at_long_wavelengths": 0.347, "birefringence_at_589_nm": 0.37, "abbe_number": null, "onset_of_direct_absorption_at_1_per_μm_eV": 2.92, "onset_above_band_gap_eV": 1.01, "onset_of_direct_absorption_at_10_per_μm_eV": 3.99, "direct_absorption_at_589_nm_per_μm": 0.16, "efficiency_of_an_ideal_solar_cell_0.5_μm_thick_by_direct_absorption_percent": 8.6}, "structure": {"cell": {"a": 3.49, "c": 18.682}, "sites": [["Hg", "3a", 0, 0, 0], ["Cd", "3b", 0, 0, 0.5], ["O", "6c", 0, 0, 0.1057]], "relaxed_in": "r²SCAN", "starting_structure": "a calculated one from the Materials Project"}, "ground_state": {"method": "r²SCAN", "program": "dft", "energy_above_hull_meV_per_atom": 0, "magnetic_order": "none"}, "notes_on_the_results": {"notes": ["Every transition is moved up by 1.02 eV, which makes the least direct gap 1.93 eV, as in HSE06. That is also its band gap, to within 0.02 eV.", "The transition across r²SCAN's least direct gap, at Γ, is forbidden or nearly so: its Kane energy 2|p|²/m is under 0.01 eV. The first transition at that point whose mean Kane energy is 1 eV or more lies 1.58 eV higher.", "Direct absorption that is under 1 per μm, but can still matter in a thick piece, begins at the least direct gap of 1.93 eV.", "Some polarisation reaches 1 per μm at 2.61 eV, and at 3.52 eV all of them do, a spread of 0.90 eV. By axis, it is first reached at 2.61 eV across c and 3.52 eV along c.", "Up to 9 eV, the mean ε₂, smoothed, has peaks of 6.1 at 4.9 eV, 5.9 at 5.6 eV, 5.6 at 6.7 eV and 5.8 at 7.4 eV.", "Light of 589 nm lies above the direct gap, so the index there is the real part of a complex one, which we haven't tested and which can change fast with the wavelength. The mean index rises by 0.0783 from 656 to 486 nm, for an Abbe number of 16.6, which doesn't count, since the crystal absorbs at or near those wavelengths.", "Sunlight (AM1.5G) offers 16.6 mA/cm² above the band gap of 1.92 eV, of which a film 500 nm thick on a mirror, with no reflection at its front, absorbs 5.9. With only the radiative loss of a perfect absorber with that gap, a film's efficiency would be 8.6%. That is as uncertain as the absorption near the edge.", "The shift exceeds the gap that it corrects, so the strength of the absorption near the edge is uncertain. If p, d or f levels of Hg form a band edge, spin–orbit coupling mixes them, which can brighten a weak or forbidden transition, though not one that parity forbids, and can shrink the spread between polarisations."]}, "run_times": {"this_property": ["HSE06 single point (4 atoms, 256 k-points): 8 s on 16 vCPUs (AMD EPYC).", "r²SCAN single point with independent-particle optics, 2 runs (4 atoms, 500 k-points): 5 s (1 k-point for the optics, 7 empty bands) and 2.8 min (15 empty bands) on 4 vCPUs (AMD EPYC).", "Together these used 14 vCPU-minutes."]}}